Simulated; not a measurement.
{"formula": "LiGe2N3", "space_group": "Cmc2_1", "property": "band gap under pressure", "method": {"name": "r²SCAN, from cells of slightly less and more volume with the shape and atoms relaxed, at 0 K", "program": "dft", "known_error": "In our tests of r²SCAN on nine mostly stiff crystals without moments, the gap's dE/d ln V was on average 1.0 eV from the measured one and its dE/dP 7 meV per GPa, though a soft crystal's error per GPa can be many times that."}, "notes": ["The remaining notes are on the crystal's structure and ground state.", "The gap in r²SCAN is typically 20 to 30% too narrow, by our tests."], "values": {"gap_slope_with_pressure_meV_per_GPa": 39.5, "gap_slope_with_log_volume_eV": -5.34, "least_direct_gap_slope_with_log_volume_eV": -5.34, "hydrostatic_bulk_modulus_GPa": 135}, "structure": {"cell": {"a": 9.542, "b": 5.514, "c": 5.046}, "sites": [["Li", "4a", 0, 0.158, 0], ["Ge", "8b", 0.1635, 0.3332, 0.4952], ["N", "4a", 0, 0.2016, 0.5971], ["N", "8b", 0.1874, 0.3518, 0.1269]], "relaxed_in": "r²SCAN", "starting_structure": "a calculated one from the Materials Project"}, "ground_state": {"method": "r²SCAN", "program": "dft", "energy_above_hull_meV_per_atom": 0, "band_gap_eV": 3.48, "magnetic_order": "none"}, "notes_on_the_results": {"notes": ["With 2% less and more volume (steps of 0.02 in ln V), and the shape and atoms relaxed, the pressure changes by +2.81 and −2.60 GPa, which is a bulk modulus of 135 GPa. Each 1% of volume changes a by 0.33%, b by 0.38% and c by 0.29%.", "The r²SCAN gap changes by +106 meV when squeezed and by −108 meV when stretched, so dE/d ln V is −5.34 eV and dE/dP is 39.5 meV per GPa.", "The gap stays direct, so the least direct gap has nearly the same slope."]}, "run_times": {"this_property": ["r²SCAN relaxation in a fixed cell, 6 runs (12 atoms, 288 k-points): from 9 s (2 steps) to 34 s (5 steps) on 16 vCPUs (AMD EPYC), summing to 1.8 min.", "r²SCAN single point with band energies, 3 runs (12 atoms, 72 k-points): from 12 s (bands at 51 k-points) to 12 s (bands at 54 k-points) on 4 vCPUs (AMD EPYC), summing to 36 s.", "Together these used 31 vCPU-minutes."]}}